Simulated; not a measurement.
{"formula": "ScZrPdAu", "space_group": "Pmm2", "property": "relaxed structure and formation energy", "method": {"name": "r²SCAN", "program": "our DFT code", "known_error": "On alloys and other crystals with few anions or none in our tests, it missed measured formation enthalpies by 0.05 eV per atom and volumes by 1.5% on average. Its competing phases and elements may have used any of our builds. Put on one zero, their energies agreed within 0.13 meV per atom in nine of ten, but about one magnetic run in fifty ended in another state."}, "notes": ["A learned potential took the relaxation's first steps, and DFT finished it. No distortion of lower symmetry was looked for, except any that an order of spins or orbitals brings, so the crystal may be unstable against one.", "The values with spin–orbit coupling rest on a further run, with no atom moved and the spins started along c. All the others leave it out. In our tests on six compounds, our DFT code and VASP differed by 0.01 eV per atom on average in the coupling's effect on the formation energy.", "The hull is built from a list of measured and predicted phases of these elements, in the same method. Most of those were relaxed by a learned potential and then loosely by DFT, which in a few left the potential's cell as it was.", "In our tests the cohesive energies of 22 transition metals missed by 0.4 eV per atom on average, and a compound carries its elements' errors in proportion.", "The states at the Fermi level are averaged over about 0.1 eV.", "A label such as Pd1 counts that element's sites, in the structure's order.", "Our list of phases has no other structure of this formula, so none was compared.", "r²SCAN can give a metal moments that are too large, or that the real one lacks, and can choose the wrong order."], "caution": "Some of these results are doubtful; see the notes after them.", "structure": {"cell": {"a": 3.281, "b": 6.533, "c": 7.053}, "sites": [["Sc", "2g", 0, 0.2387, 0], ["Zr", "2g", 0, 0.2708, 0.4837], ["Pd", "1c", 0.5, 0, 0.2624], ["Pd", "1d", 0.5, 0.5, 0.2047], ["Au", "1c", 0.5, 0, 0.7222], ["Au", "1d", 0.5, 0.5, 0.7763]], "relaxed_in": "r²SCAN", "before_relaxation": {"source": "a calculated one from the Alexandria database", "space_group": "P4mm", "cell": {"a": 3.309, "c": 7.008}, "sites": [["Sc", "1a", 0, 0, 0], ["Zr", "1a", 0, 0, 0.4853], ["Pd", "1b", 0.5, 0.5, 0.2306], ["Au", "1b", 0.5, 0.5, 0.7542]]}}, "values": {"formation_energy_eV_per_atom": -0.716, "energy_above_hull_meV_per_atom": 54, "cohesive_energy_eV_per_atom": 5.03, "band_gap_eV": 0.0, "states_at_fermi_level_per_eV_per_atom": 0.73, "unenhanced_sommerfeld_coefficient_mJ_per_K2_per_mol_of_atoms": 1.71, "density_g_per_cm3": 9.66, "volume_Å3_per_atom": 18.9, "magnetic_order": "antiferromagnetic", "kind_of_order_is_decided_in_this_method": true, "net_moment_μB_per_formula_unit": 0.0, "formation_energy_with_spin_orbit_eV_per_atom": -0.734, "band_gap_with_spin_orbit_eV": 0.0, "states_at_fermi_level_with_spin_orbit_per_eV_per_atom": 0.7, "dimensions_of_bonding": 3, "is_polar": true, "nearest_neighbours_Å": {"Sc–Pd": 2.77, "Sc–Au": 2.85, "Zr–Pd": 2.87, "Zr–Au": 2.94}, "neighbours": {"Sc": "4 Pd (2 at 2.77 and 2 at 2.92 Å), 4 Au (2 at 2.85 and 2 at 2.99 Å), 4 Sc (1 at 3.12, 2 at 3.28 and 1 at 3.41 Å) and 2 Zr at 3.42 and 3.65 Å", "Zr": "4 Pd (2 at 2.87 and 2 at 2.97 Å), 4 Au (2 at 2.94 and 2 at 3.03 Å), 4 Zr (1 at 3.00, 2 at 3.28 and 1 at 3.54 Å) and 2 Sc at 3.42 and 3.65 Å", "Pd1": "4 Zr at 2.87 Å, 4 Sc at 2.92 Å, 1 Au at 3.24 Å and 4 Pd (2 at 3.28 and 2 at 3.29 Å)", "Pd2": "4 Sc at 2.77 Å, 4 Zr at 2.97 Å, 1 Au at 3.02 Å and 4 Pd (2 at 3.28 and 2 at 3.29 Å)", "Au1": "4 Zr at 2.94 Å, 4 Sc at 2.99 Å, 1 Pd at 3.24 Å and 4 Au (2 at 3.28 and 2 at 3.29 Å)", "Au2": "4 Sc at 2.85 Å, 1 Pd at 3.02 Å, 4 Zr at 3.03 Å and 4 Au (2 at 3.28 and 2 at 3.29 Å)"}, "lowest_mixture_of_other_formulas": [{"formula": "ZrPd", "space_group": "Cmcm", "share_of_atoms": 0.5, "formation_energy_eV_per_atom": -0.68, "structure_is_from": "the Materials Project"}, {"formula": "ScAu", "space_group": "Cmcm", "share_of_atoms": 0.5, "formation_energy_eV_per_atom": -0.86, "structure_is_by_analogy": true}], "energy_above_that_mixture_meV_per_atom": 54}, "notes_on_the_results": {"notes": ["The crystal's relaxation began in space group P4mm with 4 atoms in the primitive cell, and didn't keep that symmetry.", "The formation energy is relative to hcp Sc (ferromagnetic in r²SCAN, unlike the real metal; the moments lower that metal by about 40 meV per Sc atom), ω-Zr (lower in r²SCAN than its usual form), fcc Pd (ferromagnetic in r²SCAN, unlike the real metal; the moments lower that metal by about 10 meV per Pd atom) and fcc Au.", "The ScAu in the mixture lies 5 meV per atom below a measured form, which is in space group Pm-3m (COD 1510291).", "The pattern of the opposed spins is in doubt, since the order that was lowest in rougher runs seems to lack a change of structure by which the ground state gained.", "Against the structure on which the magnetic orders were first compared, the lowest one's relaxation strains the crystal by up to 1.3% and shifts atoms by up to 0.27 Å."]}, "run_times": {"relaxation_and_ground_state": ["The learned potential PET-MAD, first guess at the structure, which DFT may not use (4 atoms): 13 s on 4 vCPUs (Intel Xeon).", "Our DFT code, r²SCAN single point, 9 runs: from 8 s (4 atoms, 432 k-points, light settings) to 56 s (16 atoms, 128 k-points, spin-polarised, light settings) on 4 vCPUs (AMD EPYC), summing to 3.5 min.", "Our DFT code, r²SCAN single point, 6 runs (spin-polarised): from 16 s (16 atoms, 108 k-points, light settings) to 85 s (16 atoms, 768 k-points) on 16 vCPUs (AMD EPYC), summing to 4.4 min.", "Our DFT code, r²SCAN relaxation (4 atoms, 486 k-points, spin-polarised, 4 steps): 21 s on 4 vCPUs (AMD EPYC).", "Our DFT code, r²SCAN relaxation, 6 runs (spin-polarised): from 28 s (4 atoms, 2,700 k-points, 6 steps) to 4.6 min (16 atoms, 768 k-points, 6 steps) on 16 vCPUs (AMD EPYC), summing to 11 min.", "Our DFT code, r²SCAN single point, 2 runs (8 atoms, spin-polarised, light settings): 37 s (216 k-points) and 38 s (243 k-points) on 4 vCPUs (AMD EPYC).", "Our DFT code, r²SCAN single point with band energies (16 atoms, 768 k-points, bands at 148 k-points, spin-polarised): 2.1 min on 16 vCPUs (AMD EPYC).", "Our DFT code, r²SCAN single point with density of states (16 atoms, 81 k-points, 648-point k-mesh for the density of states, spin-polarised): 45 s on 16 vCPUs (AMD EPYC).", "Our DFT code, r²SCAN+SOC single point with density of states (16 atoms, 81 k-points, 648-point k-mesh for the density of states): 1.8 min on 16 vCPUs (AMD EPYC).", "Together these used 5.6 vCPU-hours."]}}